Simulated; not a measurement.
{"formula": "HfAs2O7", "space_group": "P2_1/c", "property": "point defect", "of": {"defect": "Co on Hf's site"}, "method": {"name": "r²SCAN supercell at one k-point, searched from several starting structures in PBEsol, relaxed in VASP, given its energies by single points in our DFT code, corrected for its size, and set against HSE06's band edges", "program": "VASP 6.6.1 for the supercells' structures, with our DFT code for their energies, our DFT code for the band edges and the permittivity, and pydefect 0.10.1 for the correction", "known_error": "Twenty-nine levels of Ti to Cu, nearly all in tetrahedral semiconductors, were 0.2 eV from measured ones on average, but both in gaps of over 3.5 eV were 0.8 too high; formation energies were 0.5 eV off for Schottky and Frenkel pairs, nearly all in halides, and a like calculation of neutral oxygen vacancies was 0.8 eV off. All those tests but the oxygen vacancies' had VASP's energies for the supercells, and not our DFT code's. The cells weren't relaxed again in our DFT code, which would usually change the energies only slightly. A capture's relaxation and emission peak are more sensitive to that."}, "notes": ["Charges from +3 to −3 were calculated, in a supercell of 80 atoms whose images lie 10.2 Å apart. There, at one mean-value k-point, away from Γ, VASP relaxed 36 defect structures with PBEsol, and then, with r²SCAN, the best at each charge that the defect held. A relaxation stops, often at its first step in the second functional, once it is predicted to gain under 4 meV more in the first or 8 meV in the second, and that gain is counted. One that runs out of steps may have up to 50 meV left. The size correction (after Kumagai and Oba) uses a static permittivity of 8.0 to 8.5 by axis.", "The remaining notes are on the crystal's structure and ground state.", "The gap in r²SCAN is typically 20 to 30% too narrow, by our tests."], "caution": "Some of these results are doubtful; see the notes after them.", "values": {"host_band_gap_eV": 6.24, "stable_charges": [1, 0, -1, -2], "further_charges_may_be_stable": true, "transition_levels": [{"charges": "+1/0", "above_valence_band_eV": 1.07, "below_conduction_band_eV": 5.18}, {"charges": "0/-1", "above_valence_band_eV": 2.27, "below_conduction_band_eV": 3.97}, {"charges": "-1/-2", "above_valence_band_eV": 3.78, "below_conduction_band_eV": 2.47}], "formation_energy_with_fermi_level_at_valence_band_top_eV": {"+2": 2.19, "+1": 1.57, "0": 2.64, "-1": 4.91, "-2": 8.69}, "formation_energy_with_fermi_level_in_mid_gap_eV": 1.79, "growth_for_these_energies": {"favours_the_defect": "most", "chemical_potentials_from_elements_at_0_K_eV": {"Co": -1.72, "Hf": -9.57}, "in_equilibrium_with": ["O₂ gas at 1000 K and 1 bar", "solid CoAs₂O₆ from the Materials Project"]}, "unpaired_electrons": {"+1": 2, "0": null, "-1": 0, "-2": 3}, "capture_of_a_carrier": {"charge_before": 0, "captures": "electron", "zero_phonon_line_eV": 3.97, "relaxation_energy_eV": 0.74, "mean_phonon_energy_meV": 90, "huang_rhys_factor": null, "classical_barrier_to_nonradiative_capture_eV": null, "emission_peak_if_radiative_eV": 3.24, "emission_width_at_300_K_eV": 0.62}}, "structure": {"cell": {"a": 5.423, "b": 13.27, "c": 10.186, "beta": 121.48}, "sites": [["Hf", "4e", 0.1314, 0.1531, 0.345], ["As", "4e", 0.2828, 0.6865, 0.5653], ["As", "4e", 0.3901, 0.0204, 0.69], ["O", "4e", 0.0191, 0.6768, 0.3828], ["O", "4e", 0.1395, 0.5282, 0.2186], ["O", "4e", 0.1822, 0.7457, 0.1666], ["O", "4e", 0.2676, 0.1197, 0.5729], ["O", "4e", 0.3294, 0.5623, 0.6314], ["O", "4e", 0.4036, 0.2233, 0.9112], ["O", "4e", 0.4621, 0.0665, 0.3649]], "relaxed_in": "r²SCAN", "starting_structure": "a guess, made by putting other elements into another crystal's structure, and relaxing or resizing it with learned potentials"}, "ground_state": {"method": "r²SCAN", "program": "our DFT code", "energy_above_hull_meV_per_atom": 0, "magnetic_order": "none"}, "notes_on_the_results": {"notes": ["Aligned by the mean electrostatic potential, HSE06's valence-band top lies 0.82 eV below r²SCAN's, and its conduction-band bottom 0.47 eV above r²SCAN's, whose gap is 4.95 eV with the supercell's settings. These values leave out spin–orbit coupling, which hardly changes the ground state's gap. Unless it is said below, a deep level stays put while those edges move, so its depth changes by that edge's shift.", "The formation energies and levels are from single points in our DFT code with r²SCAN, at the same k-point, on the structures that VASP relaxed: the perfect cell's and the defect's at charges of +3, +2, +1, 0, −1, −2 and −3. The elements' energies are our DFT code's too, as the chemical potentials are. The structures, the spins, the orbitals that decide which states count and the relaxation that follows a capture are VASP's. So are r²SCAN's own gap and band edges above, and the energy by which the perfect crystal traps a carrier, which therefore compares only roughly with the energies here.", "At a charge of −1, it has 6 O at 1.89 to 1.92 Å, where Hf had 6 O at 2.04 to 2.08 Å. At a charge of −2, with three unpaired electrons and 92% of the atoms' spin on one Co, it has 6 O at 2.03 to 2.11 Å, where Hf had 6 O at 2.04 to 2.08 Å. At a charge of 0, with one unpaired electron and 84% of the atoms' spin on one Co, it has 6 O at 1.86 to 1.91 Å, where Hf had 6 O at 2.04 to 2.08 Å. At a charge of +1, with two unpaired electrons and 71% of the atoms' spin on one Co, it has 6 O at 1.86 to 1.88 Å, where Hf had 6 O at 2.04 to 2.08 Å. At a charge of −3, with four unpaired electrons and 75% of the atoms' spin on one Co, it has 6 O at 1.80 to 2.08 Å, where Hf had 6 O at 2.04 to 2.08 Å, and 2 O atoms have moved 0.8 to 1.0 Å off their sites.", "At a charge of 0 the defect can capture an electron from the conduction-band bottom, which frees 3.97 eV. The atoms then move, by 1.8 amu^½ Å in mass-weighted distance, and give 0.74 eV to phonons, so the emission peaks at 3.24 eV. Of that relaxation, 0.36 eV is the correction for the cell's size, mostly for the ions' polarisation beyond it. The motion and its forces are only those within the cell. By the forces that set off that motion, the phonons' mean energy is 90 meV. That makes the band 0.61 eV wide at half its height in the cold, and 0.62 eV at 300 K. The classical barrier to capture and the Huang–Rhys factor are too sensitive to the small forces that were left on the initial structure to be given. Any error in HSE06's gap passes into these energies. Stiff modes rule the phonons' mean energy, so a Huang–Rhys factor made from it would be a lower bound. This isn't the light of a transition within Co's own d or f shells, which wasn't calculated. The electron is taken from its band's edge, though by this method it first traps itself in this crystal, by 1.25 eV, which would lower the zero-phonon line by as much. In our tests in GaN, this method's emission peaks were 0.15 to 0.9 eV too low.", "Where Co has a partly filled d or f shell, its levels are less sure, since r²SCAN misplaces such a shell. The spin isn't settled, since with five unpaired electrons the charge of 0 lies only about 0.12 eV higher than with one. At a charge of +3 a state with four unpaired electrons lay lowest in PBEsol, but had some of its charge in a band. So the one that was kept, with no unpaired electrons, may be an excited state, and that charge more stable than it seems.", "At a charge of −3, but for the move of the conduction-band bottom to HSE06's, electrons are bound hardly more deeply than in the perfect crystal, if at all, and may lie on the host. So that charge isn't counted. Whether a charge more negative than −2 is stable isn't known, since that turns on an energy that this method can't give.", "These numbers aren't settled, and are only for information. With the Fermi level at the valence-band top, the formation energy came out at 2.53 eV at a charge of +3 and 14.89 eV at −3. Counted from the valence-band top, the runs put the level (−2/−3) at 6.20 eV.", "O₂ is taken as no richer than at 1000 K and 1 bar, and all else is at 0 K. With the Fermi level less than 1.90 eV below the conduction-band bottom its energy is below zero, so it would form until it had pushed the Fermi level back.", "By this method, the last hole at a charge of +1 is bound hardly more deeply, if at all, than one that traps itself in the perfect crystal, which gains 0.97 eV with its self-interaction avoided. So it may belong or pass to the host, and that charge may not be stable. Only the nearest neighbours are listed, so longer bonds may be left out. HSE06 often makes so wide a gap too narrow, by a few tenths of an eV or, in the widest, by over 2 eV, so levels may lie further from one edge or both than is given, and one just inside the true gap may be missed. The edges' error also passes into the formation energies of charged states, and of those with a shallow or localised carrier."]}, "run_times": {"this_property": ["Our DFT code, r²SCAN single point (40 atoms, 24 k-points): 13 s on 16 vCPUs (AMD EPYC).", "Our DFT code, HSE06 single point (40 atoms, 12 k-points): 2.5 min on 32 vCPUs (AMD EPYC).", "Our DFT code, r²SCAN single point with band energies (40 atoms, 40 k-points, bands at 4 k-points): 18 s on 16 vCPUs (AMD EPYC).", "Our DFT code, r²SCAN DFPT Γ-point phonons, permittivity and Born charges with their ground state (40 atoms, 24 k-points, further k-points of its own for the field's response): 3.9 min on 16 vCPUs (AMD EPYC).", "pydefect, finite-size charge corrections, 43 runs: 1 to 3 s each on 4 vCPUs, summing to 92 s.", "Our DFT code, r²SCAN single point, 8 runs (80 atoms, 1 k-point): from 46 s (charged cell) to 3.6 min (spin-polarised, charged cell) on 4 vCPUs (Intel Xeon), summing to 19 min.", "Its runs, timed or not, include those on the perfect crystal, and any on an element, but not those behind its hull of competing phases."]}}